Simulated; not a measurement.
{"step": "HCOOH* → CHOH* + O*", "covered_by": "F*, 10 in the cell, or 9.9 a nm²", "face": "Rh(111)", "about": "Part of a network of reactions for the thermal atomic layer deposition of Rh on itself. The slab was cut from the crystal at rev-vdW-DF2's lattice (a = 3.811 Å), and is 6.6 Å thick, with its lowest 50% of atoms held. In rev-vdW-DF2's tests of this slab with Cl, CO and an adatom, a finer k-mesh than the energies' moved an energy of adsorption by up to 0.01 eV (0.6%), a wider cell (where the site was the same) by 0.04 eV (2.1%), and more held layers by 0.06 eV (3.0%), where the percentages are of those energies' mean size. The clean slab has no moment in rev-vdW-DF2, but r²SCAN+rVV10 has a magnetic state that is 3 meV an atom lower, which isn't used.", "method": "Plane-wave PAW DFT in our DFT code. rev-vdW-DF2 made the structures and vibrations, from starts that learned potentials proposed, and r²SCAN+rVV10, optB88-vdW and RPBE are single points on those structures. optB88-vdW is close kin to rev-vdW-DF2, so their agreement shows little. RPBE has no dispersion, so it binds large fragments too weakly, to the slab and to each other. A star marks what is adsorbed. Energies are electronic, with no zero-point energy unless they say so. PET-MAD ran with D3 dispersion. The slab is Rh64, with its lowest 32 atoms held, in a cell of 1.01 nm² by 25 Å, with a dipole correction. Its k-mesh is 2×2 shifted for structures and 3×3 shifted for energies, which are extrapolated from a Gaussian smearing of 0.2 eV. Each energy had a search for lower electronic states. rev-vdW-DF2's also tested for a magnet, and the other methods have spin only where it found one. In a bond or a structure the slab's atoms are marked (s) and the layer's (l), and z is from the slab's highest atom under the layer alone. Atoms count as bonded within 1.22 times the sum of their covalent radii plus 0.1 Å, and hollows of different stacking aren't told apart. Wavenumbers are with the slab held still, so by the reduced mass the stretch of a bond to one of its atoms is too low, by up to about half where that atom is much the lighter. The layer is held still too, so the stretch of a heavy atom's bond to one of its light atoms can be several times too low. The layer's copies are spectators, and whatever the equation names is added to them. Every structure has that same count, which stay whole on the slab but are arranged anew, and its energy is taken against the layer alone, as its own search arranged it, which needn't be the lowest way. What is added can squeeze the spectators into the rest of a small cell, which can cost more than on a wide face at this coverage. Only a metal atom that is added, bare or in a complex, may bond to spectators, and not if one of its ligands is their like. Any other bond to one counts as another species, and so as another step. Whether such a layer would form, or last at a process's temperature, isn't tested here. Each reactant and product is at its lowest found, in a cell of its own with the whole layer.", "the_layer_alone_in_rev-vdW-DF2": {"copies_by_their_bonds": {"F to 2 Rh": 4, "F to 1 Rh": 3, "F to 3 Rh": 3}}, "search": "The learned potential PET-MAD began 18 scans and 40 guesses with the bonds half made, tried tops in 112 further arrangements of the spectators, and refined the lowest. DFT tried 2 of its lowest paths, and a lower one may exist. Moves between sites, of the spectators too, are taken to be faster than the step.", "known_errors": ["Against 15 barriers of small molecules on Ru, Rh, Ir and NiAl, derived from measurements (three are those of functionals that match molecular beams, one of them RPBE), the mean absolute error was 0.41 eV (46% of the mean size) in rev-vdW-DF2, 0.50 (55%) in r²SCAN+rVV10, 0.35 (39%) in optB88-vdW and 0.16 (18%) in RPBE. On average rev-vdW-DF2 put the 7 from the gas 0.56 eV (77%) too low, the 5 splittings on the surface 0.29 eV (31%) too low and the 3 recombinations 0.28 eV (22%) too high. In rev-vdW-DF2, 29 differences between them of over 0.2 eV (0.87 on average) were 58% off, and 86% had the right sign. So rev-vdW-DF2 missed our pass mark (0.2 eV and 25%, with differences under 50% off and 85% right in sign). RPBE met it. Trends between faces are barely tested. No measured case had a halogen, a precursor or a large ligand, or was on Mo or a silicide.", "That check is of clean faces. Among spectators only two values were checked, water's binding among O on Ru and CO's barrier to burning among O on Rh (with 0.44 of a layer, against the measured 0.5), and the mean absolute error was 0.18 eV (20% of the mean size) in rev-vdW-DF2, 0.33 (37%) in r²SCAN+rVV10, 0.18 (21%) in optB88-vdW and 0.27 (30%) in RPBE. These are too few for a pass.", "A lower arrangement may exist. A fragment that is no step's reactant has seldom had such a start.", "Of 161 random states and tops on covered faces, a search twice as long from another seed found one lower by over 0.1 eV for 29 (18%), by 1.12 eV at most, and only a higher one for 25. It found one for 1 of the 2 that had none.", "In 14 random cases with no spin in the narrower cells, VASP's r²SCAN+rVV10 gave the saddles' heights over their two ends within 0.008 eV of this program's on average (1.0% of their mean size), and 0.04 eV at worst."], "outcome": "On the lowest proposed path DFT couldn't converge this step's saddle, so the barrier is only an estimate, which may be too high or too low. The top is no stationary point: DFT relaxed it with its reacting coordinates held where PET-MAD's path was highest, and with springs on any other bond within the adsorbate that was about to part. ", "top_above_the_free_molecule_eV": {"clean": {"rev-vdW-DF2": 0.29, "r²SCAN+rVV10": 0.11, "optB88-vdW": 0.27}}, "top_above_the_products_eV": {"clean": {"rev-vdW-DF2": 0.84, "optB88-vdW": 0.81, "RPBE": 0.82}}, "reaction_energy_eV": {"covered": {"r²SCAN+rVV10": 0.77, "optB88-vdW": 0.98, "RPBE": 1.27, "signs": "agree"}}, "in_rev-vdW-DF2": {"apart": {"HCOOH*": "O to 1 Rh", "CHOH*": "C to 2 Rh", "O*": "O to 3 Rh"}, "at_the_top": {"bonds_to_the_slab_Å": {"O1–Rh(s)": [1.94, 1.94], "C2–Rh(s)": [1.97]}, "own_bonds_Å": {"C2–H3": 1.1, "C2–O4": 1.3, "O4–H5": 0.98}, "bader_charge_e": -0.27, "bader_charges_e": {"O1": -0.65, "C2": 0.68, "H3": 0.17, "O4": -1.07, "H5": 0.6}, "work_function_eV": {"the_layer_alone": 7.8, "with_it": 6.57}, "wavenumbers_cm-1": "280i 118 143 243 303 444 474 527 543 908 1138 1276 1374 2957 3548", "to_the_nearest_spectators_Å": ["H3–F(l) 2.05", "O1–F(l) 2.76", "O1–F(l) 2.76"]}}, "run_times": ["a search for a fragment's layers with the learned potential PET-MAD (88 atoms): 1,709 s on 16 vCPUs (AMD EPYC).", "anneals by molecular dynamics, and relaxations with a learned potential, and not DFT (74 atoms): 104 s on one shared H100.", "relaxations with a learned potential, and not DFT (74 atoms): 1 s on one shared H100.", "rev-vdW-DF2 relaxation of a slab in our DFT code, 4 runs (74 atoms): 43 to 80 s each on 16 vCPUs (AMD EPYC).", "rev-vdW-DF2 single point on a slab in our DFT code, with a search for lower electronic states, 4 runs (74 to 79 atoms): 21 to 739 s each on 16 vCPUs (AMD EPYC, Intel Xeon).", "a search for a fragment's poses with the learned potential PET-MAD (69 atoms): 564 s on 16 vCPUs (AMD EPYC).", "a search for a step's saddles with the learned potential PET-MAD, 2 runs (69 to 79 atoms): 358 to 1,924 s each on 16 vCPUs (AMD EPYC).", "a search for a fragment's poses among spectators with the learned potential PET-MAD (79 atoms): 481 s on 16 vCPUs (AMD EPYC).", "rev-vdW-DF2 search for a saddle and its ends in our DFT code, with the learned potential PET-MAD choosing the steps (79 atoms): 6,137 s on 16 vCPUs (Intel Xeon).", "r²SCAN+rVV10 single point on a slab in our DFT code, with a search for lower electronic states, 2 runs (74 to 79 atoms): 301 to 402 s each on 16 vCPUs (Intel Xeon).", "optB88-vdW single point on a slab in our DFT code, with a search for lower electronic states, 2 runs (74 to 79 atoms): 61 to 104 s each on 16 vCPUs (AMD EPYC, Intel Xeon).", "RPBE single point on a slab in our DFT code, with a search for lower electronic states, 2 runs (74 to 79 atoms): 71 to 83 s each on 16 vCPUs (Intel Xeon).", "rev-vdW-DF2 force constants of an adsorbate by finite differences in our DFT code (79 atoms): 948 s on 16 vCPUs (Intel Xeon)."]}